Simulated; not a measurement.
{"material": "amorphous Bi₆₈Si₃₂ oxide", "family": "optical oxide films and glasses", "design": {"base": "Bi", "second": "Si", "second_percent": 32, "third": null, "third_percent": 0, "fourth": null, "fourth_percent": 0}, "nominal_atomic_percent": {"Bi": 25.56, "O": 62.41, "Si": 12.03}, "method": "One cell of this glass, which learned potentials quenched from the melt and DFT then relaxed. One cell's values scatter about the glass's. Springs kept the hot anions from pairing. So fast a quench leaves more disorder than a real glass has, and the composition may really crystallise or unmix. VASP then calculated the cells in r²SCAN+rVV10 at one k-point, without spin. A cell counts as relaxed if no force is over 0.15 eV/Å. A learned potential proposes how the ions follow a strain or a field, and directions in which it slides are pinned. That can leave one cell's modulus a fifth too high. The moduli are Voigt's averages, an upper bound. Neighbours are counted within 1.32 times the cation's usual distance to its three nearest anions, and their means are over the cations. The mean bond length averages each kind of bond's median. The formation energy is from the elements' crystals and molecules, whose runs had their own cutoff and k-meshes, with no correction. The electrons' responses are plain r²SCAN's. The spectrum is of independent electrons on a finer mesh, with the empty bands raised by HSE06's shift. Tauc's line is fitted where α is 30,000 to 200,000 per cm, and no gap is given where it ends well below the cells' lowest transitions. The index is at 633 nm, from ε∞ in a finite field, with that spectrum's dispersion.", "check_against_measurements": {"summary": "Against measurements on dense films and bulk glasses of oxides and oxynitrides, this method's mean error, and its root-mean-square error in a change, were: density 1% low and 5% (45 cases); Young's modulus 18% low and 21% (29 cases); index 1% high and 3% (34 cases); dielectric constant κ 3% low and 37% (76 cases); Tauc gap 13% low and 23% (31 cases, and 1 with no value). Over amorphous materials of all sorts, they were 1% high and 2% for 50 bond lengths, and 1% high and 13% for 53 coordination numbers. No formation energy or thermal conductivity was compared.", "properties": {"density": {"bar": "met", "least_change_taken_as_resolved": "12%"}, "Young's modulus": {"bar": "missed, with an error in a change of 21% (23% among films), against a bar of 11% and 64% for predicting no change", "least_change_taken_as_resolved": "26%"}, "refractive index": {"bar": "missed, with an error in a change of 4.1% among films, against a bar of 3.5% and 19% for predicting no change", "least_change_taken_as_resolved": "7%"}, "dielectric constant κ": {"bar": "missed, with an error in a change of 37% (45% among films), against a bar of 15% and 90% for predicting no change", "least_change_taken_as_resolved": "57%"}, "Tauc gap": {"bar": "missed, with an error in a change of 23%, against a bar of 9% and 39% for predicting no change", "least_change_taken_as_resolved": "26%"}, "mean bond length": {"bar": "missed, with an error in a change of 2.7% among films, against a bar of 2% and 22% for predicting no change", "least_change_taken_as_resolved": "4%"}, "mean coordination number": {"bar": "missed, with an error in a change of 13% (15% among films), against a bar of 10% and 69% for predicting no change", "least_change_taken_as_resolved": "17%"}}}, "atoms_in_the_cell": {"Bi": 26, "O": 63, "Si": 12}, "density_g_per_cm3": 6.794, "mean_coordination": 4.816, "mean_bond_length_angstrom": 2.115, "formation_energy_ev_per_atom": -1.903, "failures": ["It gave no elastic constants. They came out unstable, which this method's noise can cause."], "structure_from_the_learned_potential": {"cubic_cell_side_angstrom": 11.954, "positions_angstrom": {"Bi": [[3.698, 7.653, 0.307], [4.872, 5.509, 2.637], [11.264, 4.062, 8.082], [7.776, 4.375, 5.07], [5.572, 11.887, 10.301], [11.103, 5.967, 11.506], [6.089, 9.028, 2.66], [1.977, 9.405, 9.388], [0.131, 0.718, 9.612], [4.978, 6.67, 5.904], [5.287, 2.548, 7.831], [1.977, 8.246, 6.046], [10.032, 10.112, 7.624], [2.306, 10.741, 0.797], [11.265, 6.032, 4.328], [3.057, 5.447, 8.712], [7.535, 0.907, 4.929], [8.079, 6.128, 1.637], [5.399, 10.469, 6.758], [11.679, 0.898, 4.407], [10.584, 10.061, 2.341], [8.116, 6.302, 9.408], [9.925, 3.158, 2.388], [8.851, 2.497, 10.973], [4.189, 2.717, 4.268], [3.812, 2.243, 11.764]], "O": [[2.914, 6.311, 6.724], [3.082, 2.958, 6.097], [4.013, 8.627, 5.957], [9.517, 7.589, 8.517], [11.559, 6.939, 2.419], [9.518, 4.98, 3.613], [4.37, 1.635, 9.806], [10.301, 10.574, 0.359], [6.046, 7.276, 1.506], [8.6, 2.6, 4.21], [8.111, 2.488, 1.436], [7.968, 8.61, 3.837], [0.629, 3.314, 1.429], [8.403, 9.885, 10.51], [9.775, 4.617, 0.834], [1.897, 1.051, 7.436], [3.964, 9.426, 1.411], [11.582, 11.833, 2.608], [2.216, 8.988, 11.491], [6.06, 8.706, 10.729], [11.657, 8.726, 7.793], [6.863, 4.698, 0.588], [0.805, 9.26, 2.098], [4.704, 4.739, 4.664], [10.937, 2.092, 11.609], [8.243, 7.358, 11.255], [11.799, 11.486, 7.515], [2.153, 6.936, 1.569], [3.97, 0.18, 0.105], [11.333, 6.079, 7.187], [5.89, 0.048, 8.148], [2.34, 10.42, 7.274], [4.184, 10.135, 9.583], [0.285, 4.301, 3.759], [7.387, 10.293, 5.902], [9.828, 2.043, 8.924], [8.541, 0.428, 11.193], [9.332, 3.696, 7.006], [1.176, 11.559, 5.213], [0.344, 4.33, 10.991], [4.914, 4.659, 8.285], [6.95, 5.235, 3.243], [1.533, 1.939, 11.269], [5.996, 8.89, 8.065], [1.494, 7.483, 4.078], [1.906, 3.57, 8.354], [7.344, 2.707, 8.523], [10.521, 11.196, 9.826], [5.508, 3.064, 2.258], [2.853, 3.834, 2.876], [8.656, 1.066, 6.706], [9.886, 9.386, 5.583], [0.016, 6.882, 9.631], [6.295, 2.713, 5.652], [6.111, 2.275, 11.759], [1.444, 11.184, 10.33], [9.696, 5.136, 10.016], [0.294, 2.92, 6.462], [8.877, 11.179, 3.937], [4.957, 7.282, 3.893], [4.04, 7.554, 9.438], [1.347, 1.902, 3.574], [7.505, 9.42, 0.973]], "Si": [[9.445, 11.052, 11.041], [5.093, 8.763, 9.405], [7.542, 8.852, 11.44], [8.509, 9.804, 4.797], [1.319, 3.386, 2.919], [8.733, 2.332, 7.738], [0.386, 2.927, 11.823], [1.075, 7.704, 2.499], [1.336, 11.586, 6.817], [1.809, 2.655, 7.009], [6.63, 3.133, 1.096], [11.131, 7.258, 8.308]]}}, "structure_relaxed_by_dft": {"cubic_cell_side_angstrom": 11.833, "positions_angstrom": {"Bi": [[3.692, 7.533, 0.424], [4.746, 5.34, 2.604], [11.269, 4.073, 7.92], [7.705, 4.2, 4.951], [5.792, 0.167, 10.434], [11.008, 5.942, 11.326], [5.922, 8.84, 2.846], [2.038, 9.23, 9.248], [0.11, 0.683, 9.491], [5.005, 6.483, 5.878], [5.31, 2.493, 7.765], [2.131, 8.248, 5.788], [9.932, 9.965, 7.509], [2.305, 10.664, 0.896], [11.006, 6.173, 4.224], [3.077, 5.419, 8.686], [7.463, 0.721, 4.936], [7.991, 6.062, 1.648], [5.482, 10.294, 7.075], [11.513, 0.955, 4.552], [10.22, 10.089, 2.208], [8.021, 6.414, 9.166], [9.842, 3.041, 2.272], [8.764, 2.813, 10.757], [4.131, 2.532, 4.193], [3.641, 2.286, 11.614]], "O": [[2.922, 6.323, 6.687], [3.241, 2.719, 6.173], [4.226, 8.562, 6.014], [9.566, 7.656, 8.379], [11.135, 6.929, 2.182], [9.329, 4.847, 3.478], [4.287, 1.604, 9.71], [9.813, 11.174, 0.469], [5.935, 7.173, 1.574], [8.487, 2.393, 4.074], [8.044, 2.39, 1.28], [7.74, 8.181, 4.085], [0.551, 3.402, 1.442], [8.164, 9.912, 10.539], [9.64, 4.553, 0.685], [1.981, 0.924, 7.551], [3.821, 9.247, 1.732], [11.27, 11.791, 2.737], [2.607, 9.086, 11.321], [5.853, 8.796, 10.947], [11.732, 8.677, 7.598], [6.754, 4.611, 0.575], [0.619, 9.208, 1.794], [4.657, 4.551, 4.638], [10.722, 2.147, 11.549], [8.082, 7.342, 11.099], [11.68, 11.413, 7.403], [1.802, 6.827, 1.246], [3.937, 0.296, 0.322], [11.265, 6.084, 6.919], [6.144, 0.164, 8.271], [2.315, 10.2, 7.157], [4.229, 9.906, 9.138], [0.296, 4.453, 3.793], [7.488, 10.083, 6.056], [9.892, 2.203, 8.789], [8.18, 0.667, 10.632], [9.438, 3.636, 6.713], [1.281, 11.531, 5.171], [0.364, 4.27, 10.82], [4.918, 4.686, 8.072], [6.81, 5.19, 3.238], [1.441, 1.842, 11.271], [6.268, 8.591, 8.281], [1.188, 7.447, 3.823], [1.973, 3.479, 8.361], [7.426, 2.893, 8.294], [10.307, 11.105, 9.72], [5.471, 2.921, 2.239], [2.815, 3.791, 2.824], [8.698, 1.021, 6.65], [9.884, 9.131, 5.468], [0.151, 6.74, 9.39], [6.154, 2.455, 5.514], [6.014, 2.244, 11.549], [1.366, 10.973, 10.18], [9.588, 5.155, 9.778], [0.446, 2.752, 6.424], [8.608, 10.75, 3.805], [4.618, 7.131, 3.881], [4.202, 7.293, 9.59], [1.226, 1.984, 3.588], [7.542, 9.217, 1.198]], "Si": [[9.141, 11.2, 10.855], [5.148, 8.584, 9.472], [7.417, 8.815, 11.491], [8.409, 9.458, 4.836], [1.247, 3.472, 2.94], [8.795, 2.367, 7.572], [0.324, 2.918, 11.733], [0.803, 7.651, 2.224], [1.367, 11.439, 6.775], [1.929, 2.51, 7.06], [6.554, 3.04, 1.046], [11.162, 7.222, 8.087]]}}, "run_times": ["melt and quench on the learned potential PET-MAD-S 1.6 (with VASP's single points, to correct its pressure), 6 runs (96 to 101 atoms): 6,877 to 7,739 s each on 4 vCPUs (AMD EPYC).", "r²SCAN+rVV10 relaxation in VASP, 6 runs (96 to 101 atoms): 520 to 1,922 s each on 16 vCPUs (AMD EPYC, Intel Xeon).", "r²SCAN response to a field in VASP, 3 runs (96 to 101 atoms): 2,702 to 3,757 s each on 16 vCPUs (AMD EPYC, Intel Xeon).", "a step, with no result, 3 runs: 2,482 to 4,158 s each on 16 vCPUs (AMD EPYC).", "r²SCAN+rVV10 elastic constants in VASP, 5 runs (96 to 101 atoms): 689 to 1,925 s each on 16 vCPUs (AMD EPYC, Intel Xeon).", "HSE06 levels in VASP, 4 runs (96 to 101 atoms): 175 to 330 s each on 16 vCPUs (AMD EPYC).", "r²SCAN optical spectrum in VASP, 4 runs (96 to 101 atoms): 396 to 922 s each on 16 vCPUs (AMD EPYC, Intel Xeon).", "r²SCAN response to a field in VASP, with no result: 6,081 s on 16 vCPUs (AMD EPYC).", "r²SCAN+rVV10 elastic constants in VASP, with no result: 1,148 s on 16 vCPUs (AMD EPYC)."]}